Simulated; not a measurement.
{"series": "Ions by the loss of X from Se(OH)X, in the gas", "what_changes": "the ligand X", "about": "These values are gathered from the members' own records, and the series may have further members that aren't given here. A pair of members is compared in the methods that have both. The methods disagree on it if two put it in opposite orders, each by more than any stated margin, and it's otherwise too close to tell if one is within that margin. Signs are counted likewise. A percentage is null where the mean size is within the margin. Agreement between methods doesn't show that they're right.", "quantities": [{"quantity": "the threshold at 0 K of dissociative attachment, with the electron on what is lost, in eV", "methods_and_checks": ["A threshold is the least energy that an electron has to bring for the parts at rest, with no barrier or resonance calculated, and a negative one means that the step gives out energy. Single points in PySCF, in a triple-zeta basis with diffuse functions (quadruple zeta for CCSD(T)), on ωB97X-D3(BJ) structures, with a shared spin–orbit shift and, unless the value is vertical, zero-point energy. A member may never have been made. Each ion has the lowest form that any start reached. Other isomers weren't searched for, and may lie lower. Thresholds of attachment aren't checked against measurements."], "members": [{"member": "e⁻ + Se(NMe2)(OH) → Se(OH) + NMe2⁻ (X = NMe2, dimethylamido)", "ωB97M-V": 1.75, "PBE0-D3(BJ)": 1.78, "r²SCAN-D4": 1.67, "B2GP-PLYP-D3(BJ)": 1.79, "CCSD(T)": 1.81}, {"member": "e⁻ + Se(NEtMe)(OH) → Se(OH) + NEtMe⁻ (X = NEtMe, ethylmethylamido)", "ωB97M-V": 1.62, "PBE0-D3(BJ)": 1.67, "r²SCAN-D4": 1.55, "B2GP-PLYP-D3(BJ)": 1.66, "CCSD(T)": 1.68}, {"member": "e⁻ + Se(NEt2)(OH) → Se(OH) + NEt2⁻ (X = NEt2, diethylamido)", "ωB97M-V": 1.52, "PBE0-D3(BJ)": 1.57, "r²SCAN-D4": 1.44, "B2GP-PLYP-D3(BJ)": 1.57, "CCSD(T)": 1.57}, {"member": "e⁻ + Se(OH)2 → Se(OH) + OH⁻ (X = OH, hydroxo)", "ωB97M-V": 1.14, "PBE0-D3(BJ)": 1.23, "r²SCAN-D4": 1.19, "B2GP-PLYP-D3(BJ)": 1.07, "CCSD(T)": 1.12}, {"member": "e⁻ + Se(OH)(OMe) → Se(OH) + OCH3⁻ (X = OMe, methoxo)", "ωB97M-V": 0.9, "PBE0-D3(BJ)": 0.91, "r²SCAN-D4": 0.87, "B2GP-PLYP-D3(BJ)": 0.91, "CCSD(T)": 0.96}, {"member": "e⁻ + Se(OH)(OEt) → Se(OH) + OEt⁻ (X = OEt, ethoxo)", "ωB97M-V": 0.81, "PBE0-D3(BJ)": 0.82, "r²SCAN-D4": 0.76, "B2GP-PLYP-D3(BJ)": 0.82, "CCSD(T)": 0.86}, {"member": "e⁻ + Se(OH)(OiPr) → Se(OH) + OiPr⁻ (X = OiPr, isopropoxo)", "ωB97M-V": 0.73, "PBE0-D3(BJ)": 0.76, "r²SCAN-D4": 0.69, "B2GP-PLYP-D3(BJ)": 0.74, "CCSD(T)": 0.78}, {"member": "e⁻ + Se(OH)(OtBu) → Se(OH) + OtBu⁻ (X = OtBu, tert-butoxo)", "ωB97M-V": 0.69, "PBE0-D3(BJ)": 0.73, "r²SCAN-D4": 0.66, "B2GP-PLYP-D3(BJ)": 0.71, "CCSD(T)": 0.72}], "agreement": {"margin": 0.05, "all methods": {"on_each_member's_sign": {"agree": 8, "disagree": 0}, "on_each_pair's_order": {"agree": 27, "disagree": 0, "too_close_to_tell": 1}}, "PBE0-D3(BJ) against ωB97M-V": {"on_each_member's_sign": {"agree": 8, "disagree": 0}, "on_each_pair's_order": {"agree": 27, "disagree": 0, "too_close_to_tell": 1}, "mean_difference": 0.0387, "mean_absolute_difference_as_percent_of_the_mean_size": 3.4, "mean_absolute_difference_in_changes_between_members_as_percent_of_their_mean_size": 5.8}, "r²SCAN-D4 against ωB97M-V": {"on_each_member's_sign": {"agree": 8, "disagree": 0}, "on_each_pair's_order": {"agree": 27, "disagree": 0, "too_close_to_tell": 1}, "mean_difference": -0.0413, "mean_absolute_difference_as_percent_of_the_mean_size": 4.7, "mean_absolute_difference_in_changes_between_members_as_percent_of_their_mean_size": 9.1}, "B2GP-PLYP-D3(BJ) against ωB97M-V": {"on_each_member's_sign": {"agree": 8, "disagree": 0}, "on_each_pair's_order": {"agree": 27, "disagree": 0, "too_close_to_tell": 1}, "mean_difference": 0.0137, "mean_absolute_difference_as_percent_of_the_mean_size": 2.7, "mean_absolute_difference_in_changes_between_members_as_percent_of_their_mean_size": 7.7}, "CCSD(T) against ωB97M-V": {"on_each_member's_sign": {"agree": 8, "disagree": 0}, "on_each_pair's_order": {"agree": 27, "disagree": 0, "too_close_to_tell": 1}, "mean_difference": 0.0425, "mean_absolute_difference_as_percent_of_the_mean_size": 4.1, "mean_absolute_difference_in_changes_between_members_as_percent_of_their_mean_size": 5.2}}}, {"quantity": "the threshold at 0 K of dissociative ionisation, in eV", "methods_and_checks": ["A threshold is the least energy that an electron has to bring for the parts at rest, with no barrier or resonance calculated, and a negative one means that the step gives out energy. Single points in PySCF, in a triple-zeta basis with diffuse functions (quadruple zeta for CCSD(T)), on ωB97X-D3(BJ) structures, with a shared spin–orbit shift and, unless the value is vertical, zero-point energy. A member may never have been made. Each ion has the lowest form that any start reached. Other isomers weren't searched for, and may lie lower. The check that follows covers only the members that are marked as within it. On 16 measured thresholds of dissociative ionisation (of halomethanes, three hydrides and three carbonyls), ωB97M-V is off by a mean of 0.25 eV (2.1%), which passes the limit of 3% that was set beforehand, as do its trends."], "members": [{"member": "e⁻ + Se(NMe2)(OH) → Se(OH)⁺ + NMe2 + 2 e⁻ (X = NMe2, dimethylamido)", "ωB97M-V": 11.34, "PBE0-D3(BJ)": 11.27, "r²SCAN-D4": 11.15, "B2GP-PLYP-D3(BJ)": 11.33, "CCSD(T)": 11.46}, {"member": "e⁻ + Se(NEtMe)(OH) → Se(OH)⁺ + NEtMe + 2 e⁻ (X = NEtMe, ethylmethylamido)", "ωB97M-V": 11.32, "PBE0-D3(BJ)": 11.26, "r²SCAN-D4": 11.13, "B2GP-PLYP-D3(BJ)": 11.31, "CCSD(T)": 11.45}, {"member": "e⁻ + Se(NEt2)(OH) → Se(OH)⁺ + NEt2 + 2 e⁻ (X = NEt2, diethylamido)", "ωB97M-V": 11.31, "PBE0-D3(BJ)": 11.25, "r²SCAN-D4": 11.12, "B2GP-PLYP-D3(BJ)": 11.32, "CCSD(T)": 11.44}, {"member": "e⁻ + Se(OH)2 → Se(OH)⁺ + OH + 2 e⁻ (X = OH, hydroxo)", "ωB97M-V": 11.97, "PBE0-D3(BJ)": 11.9, "r²SCAN-D4": 11.88, "B2GP-PLYP-D3(BJ)": 11.89, "CCSD(T)": 12.04}, {"member": "e⁻ + Se(OH)(OMe) → Se(OH)⁺ + OCH3 + 2 e⁻ (X = OMe, methoxo)", "ωB97M-V": 11.49, "PBE0-D3(BJ)": 11.38, "r²SCAN-D4": 11.34, "B2GP-PLYP-D3(BJ)": 11.49, "CCSD(T)": 11.64}, {"member": "e⁻ + Se(OH)(OEt) → Se(OH)⁺ + OEt + 2 e⁻ (X = OEt, ethoxo)", "note": "OEt keeps 1 imaginary mode, of up to 64i cm⁻¹, which pushing the atoms that way didn't remove.", "ωB97M-V": 11.48, "PBE0-D3(BJ)": 11.38, "r²SCAN-D4": 11.33, "B2GP-PLYP-D3(BJ)": 11.5, "CCSD(T)": 11.66}, {"member": "e⁻ + Se(OH)(OiPr) → Se(OH)⁺ + OiPr + 2 e⁻ (X = OiPr, isopropoxo)", "ωB97M-V": 11.59, "PBE0-D3(BJ)": 11.48, "r²SCAN-D4": 11.44, "B2GP-PLYP-D3(BJ)": 11.6, "CCSD(T)": 11.75}, {"member": "e⁻ + Se(OH)(OtBu) → Se(OH)⁺ + OtBu + 2 e⁻ (X = OtBu, tert-butoxo)", "ωB97M-V": 11.6, "PBE0-D3(BJ)": 11.49, "r²SCAN-D4": 11.45, "B2GP-PLYP-D3(BJ)": 11.61, "CCSD(T)": 11.75}], "agreement": {"margin": 0.05, "all methods": {"on_each_member's_sign": {"agree": 8, "disagree": 0}, "on_each_pair's_order": {"agree": 23, "disagree": 0, "too_close_to_tell": 5}}, "PBE0-D3(BJ) against ωB97M-V": {"on_each_member's_sign": {"agree": 8, "disagree": 0}, "on_each_pair's_order": {"agree": 23, "disagree": 0, "too_close_to_tell": 5}, "mean_difference": -0.0862, "mean_absolute_difference_as_percent_of_the_mean_size": 0.7, "mean_absolute_difference_in_changes_between_members_as_percent_of_their_mean_size": 11.1}, "r²SCAN-D4 against ωB97M-V": {"on_each_member's_sign": {"agree": 8, "disagree": 0}, "on_each_pair's_order": {"agree": 23, "disagree": 0, "too_close_to_tell": 5}, "mean_difference": -0.158, "mean_absolute_difference_as_percent_of_the_mean_size": 1.4, "mean_absolute_difference_in_changes_between_members_as_percent_of_their_mean_size": 15.0}, "B2GP-PLYP-D3(BJ) against ωB97M-V": {"on_each_member's_sign": {"agree": 8, "disagree": 0}, "on_each_pair's_order": {"agree": 23, "disagree": 0, "too_close_to_tell": 5}, "mean_difference": -0.00625, "mean_absolute_difference_as_percent_of_the_mean_size": 0.2, "mean_absolute_difference_in_changes_between_members_as_percent_of_their_mean_size": 12.8}, "CCSD(T) against ωB97M-V": {"on_each_member's_sign": {"agree": 8, "disagree": 0}, "on_each_pair's_order": {"agree": 23, "disagree": 0, "too_close_to_tell": 5}, "mean_difference": 0.136, "mean_absolute_difference_as_percent_of_the_mean_size": 1.2, "mean_absolute_difference_in_changes_between_members_as_percent_of_their_mean_size": 15.5}}}, {"quantity": "the threshold at 0 K of dissociative attachment, with the electron on what remains, in eV", "methods_and_checks": ["A threshold is the least energy that an electron has to bring for the parts at rest, with no barrier or resonance calculated, and a negative one means that the step gives out energy. Single points in PySCF, in a triple-zeta basis with diffuse functions (quadruple zeta for CCSD(T)), on ωB97X-D3(BJ) structures, with a shared spin–orbit shift and, unless the value is vertical, zero-point energy. A member may never have been made. Each ion has the lowest form that any start reached. Other isomers weren't searched for, and may lie lower. Thresholds of attachment aren't checked against measurements."], "members": [{"member": "e⁻ + Se(NMe2)(OH) → Se(OH)⁻ + NMe2 (X = NMe2, dimethylamido)", "ωB97M-V": 0.5, "PBE0-D3(BJ)": 0.51, "r²SCAN-D4": 0.39, "B2GP-PLYP-D3(BJ)": 0.55, "CCSD(T)": 0.54}, {"member": "e⁻ + Se(NEtMe)(OH) → Se(OH)⁻ + NEtMe (X = NEtMe, ethylmethylamido)", "ωB97M-V": 0.48, "PBE0-D3(BJ)": 0.49, "r²SCAN-D4": 0.38, "B2GP-PLYP-D3(BJ)": 0.53, "CCSD(T)": 0.54}, {"member": "e⁻ + Se(NEt2)(OH) → Se(OH)⁻ + NEt2 (X = NEt2, diethylamido)", "ωB97M-V": 0.47, "PBE0-D3(BJ)": 0.48, "r²SCAN-D4": 0.36, "B2GP-PLYP-D3(BJ)": 0.54, "CCSD(T)": 0.53}, {"member": "e⁻ + Se(OH)2 → Se(OH)⁻ + OH (X = OH, hydroxo)", "ωB97M-V": 1.13, "PBE0-D3(BJ)": 1.13, "r²SCAN-D4": 1.12, "B2GP-PLYP-D3(BJ)": 1.11, "CCSD(T)": 1.13}, {"member": "e⁻ + Se(OH)(OMe) → Se(OH)⁻ + OCH3 (X = OMe, methoxo)", "ωB97M-V": 0.65, "PBE0-D3(BJ)": 0.61, "r²SCAN-D4": 0.58, "B2GP-PLYP-D3(BJ)": 0.71, "CCSD(T)": 0.73}, {"member": "e⁻ + Se(OH)(OEt) → Se(OH)⁻ + OEt (X = OEt, ethoxo)", "note": "OEt keeps 1 imaginary mode, of up to 64i cm⁻¹, which pushing the atoms that way didn't remove.", "ωB97M-V": 0.64, "PBE0-D3(BJ)": 0.61, "r²SCAN-D4": 0.58, "B2GP-PLYP-D3(BJ)": 0.73, "CCSD(T)": 0.74}, {"member": "e⁻ + Se(OH)(OiPr) → Se(OH)⁻ + OiPr (X = OiPr, isopropoxo)", "ωB97M-V": 0.75, "PBE0-D3(BJ)": 0.72, "r²SCAN-D4": 0.68, "B2GP-PLYP-D3(BJ)": 0.82, "CCSD(T)": 0.83}, {"member": "e⁻ + Se(OH)(OtBu) → Se(OH)⁻ + OtBu (X = OtBu, tert-butoxo)", "ωB97M-V": 0.76, "PBE0-D3(BJ)": 0.72, "r²SCAN-D4": 0.7, "B2GP-PLYP-D3(BJ)": 0.83, "CCSD(T)": 0.83}], "agreement": {"margin": 0.05, "all methods": {"on_each_member's_sign": {"agree": 8, "disagree": 0}, "on_each_pair's_order": {"agree": 23, "disagree": 0, "too_close_to_tell": 5}}, "PBE0-D3(BJ) against ωB97M-V": {"on_each_member's_sign": {"agree": 8, "disagree": 0}, "on_each_pair's_order": {"agree": 23, "disagree": 0, "too_close_to_tell": 5}, "mean_difference": -0.0138, "mean_absolute_difference_as_percent_of_the_mean_size": 3.2, "mean_absolute_difference_in_changes_between_members_as_percent_of_their_mean_size": 11.1}, "r²SCAN-D4 against ωB97M-V": {"on_each_member's_sign": {"agree": 8, "disagree": 0}, "on_each_pair's_order": {"agree": 23, "disagree": 0, "too_close_to_tell": 5}, "mean_difference": -0.0737, "mean_absolute_difference_as_percent_of_the_mean_size": 11.0, "mean_absolute_difference_in_changes_between_members_as_percent_of_their_mean_size": 15.8}, "B2GP-PLYP-D3(BJ) against ωB97M-V": {"on_each_member's_sign": {"agree": 8, "disagree": 0}, "on_each_pair's_order": {"agree": 23, "disagree": 0, "too_close_to_tell": 5}, "mean_difference": 0.055, "mean_absolute_difference_as_percent_of_the_mean_size": 8.9, "mean_absolute_difference_in_changes_between_members_as_percent_of_their_mean_size": 13.9}, "CCSD(T) against ωB97M-V": {"on_each_member's_sign": {"agree": 8, "disagree": 0}, "on_each_pair's_order": {"agree": 23, "disagree": 0, "too_close_to_tell": 5}, "mean_difference": 0.0612, "mean_absolute_difference_as_percent_of_the_mean_size": 9.1, "mean_absolute_difference_in_changes_between_members_as_percent_of_their_mean_size": 14.3}}}]}